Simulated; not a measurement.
{"formula": "C8H4N16O2", "space_group": "P2_1/c", "property": "electric field gradients and quadrupole couplings", "method": {"name": "r²SCAN+rVV10", "program": "dft", "known_error": "In our tests on 74 crystals, 83 quadrupole couplings of various elements lay typically 10% from the measured ones, and within 25% four times in five, though small ones can be far off."}, "notes": ["The gradients are for atoms at rest. Vzz is the tensor's principal value of largest size. A coupling is the size of eQVzz/h, for the isotope's tabulated quadrupole moment Q (Stone, IAEA, INDC(NDS)-0833, 2021). A site's number counts its element's sites in the structure's order.", "Our tests had no ²H, and no ¹⁴N in a molecule. Where water or a CH₃, NH₃ or NH₄ group turns, a measured coupling is an average, and can be far smaller."], "caution": "Some of these results are doubtful; see the notes after them.", "values": {"sites": {"C1": {"Vzz_1e21_V_per_m2": -2.84, "asymmetry": 0.92}, "C2": {"Vzz_1e21_V_per_m2": 2.05, "asymmetry": 0.58}, "C3": {"Vzz_1e21_V_per_m2": -1.38, "asymmetry": 0.65}, "C4": {"Vzz_1e21_V_per_m2": 0.84, "asymmetry": 0.66}, "H1": {"Vzz_1e21_V_per_m2": 2.67, "asymmetry": 0.08, "isotope": "2H", "quadrupole_coupling_size_MHz": 0.185, "highest_NQR_line_MHz": 0.142}, "H2": {"Vzz_1e21_V_per_m2": 2.76, "asymmetry": 0.25, "isotope": "2H", "quadrupole_coupling_size_MHz": 0.191, "highest_NQR_line_MHz": 0.155}, "O": {"Vzz_1e21_V_per_m2": 19.6, "asymmetry": 0.44, "isotope": "17O", "quadrupole_coupling_size_MHz": 12.1, "highest_NQR_line_MHz": 3.51}, "N1": {"Vzz_1e21_V_per_m2": -12.1, "asymmetry": 0.26, "Vzz_axis": "at 70° to its shortest bond (to N)", "isotope": "14N", "quadrupole_coupling_size_MHz": 5.99, "highest_NQR_line_MHz": 4.88}, "N2": {"Vzz_1e21_V_per_m2": -10.2, "asymmetry": 0.08, "Vzz_axis": "at 66° to its shortest bond (to N)", "isotope": "14N", "quadrupole_coupling_size_MHz": 5.06, "highest_NQR_line_MHz": 3.89}, "N3": {"Vzz_1e21_V_per_m2": -11.3, "asymmetry": 0.23, "Vzz_axis": "at 71° to its shortest bond (to N)", "isotope": "14N", "quadrupole_coupling_size_MHz": 5.6, "highest_NQR_line_MHz": 4.53}, "N4": {"Vzz_1e21_V_per_m2": -10.6, "asymmetry": 0.12, "Vzz_axis": "at 66° to its shortest bond (to N)", "isotope": "14N", "quadrupole_coupling_size_MHz": 5.24, "highest_NQR_line_MHz": 4.09}, "N5": {"Vzz_1e21_V_per_m2": -8.22, "asymmetry": 0.54, "Vzz_axis": "at 88° to the line to its nearest atom, an H", "isotope": "14N", "quadrupole_coupling_size_MHz": 4.06, "highest_NQR_line_MHz": 3.59}, "N6": {"Vzz_1e21_V_per_m2": -10.8, "asymmetry": 0.64, "Vzz_axis": "at 29° to its shortest bond (to C)", "isotope": "14N", "quadrupole_coupling_size_MHz": 5.35, "highest_NQR_line_MHz": 4.87}, "N7": {"Vzz_1e21_V_per_m2": -10.8, "asymmetry": 0.26, "Vzz_axis": "at 57° to its shortest bond (to N)", "isotope": "14N", "quadrupole_coupling_size_MHz": 5.36, "highest_NQR_line_MHz": 4.36}, "N8": {"Vzz_1e21_V_per_m2": 10.8, "asymmetry": 0.81, "Vzz_axis": "at 63° to its shortest bond (to C)", "isotope": "14N", "quadrupole_coupling_size_MHz": 5.32, "highest_NQR_line_MHz": 5.07}}}, "structure": {"cell": {"a": 8.643, "b": 6.685, "c": 11.298, "beta": 91.01}, "sites": [["C", "4e", 0.0094, 0.2209, 0.406], ["C", "4e", 0.1793, 0.7134, 0.2692], ["C", "4e", 0.4331, 0.6865, 0.3649], ["C", "4e", 0.4447, 0.2196, 0.5667], ["H", "4e", 0.0857, 0.2344, 0.4826], ["H", "4e", 0.2407, 0.6716, 0.9293], ["O", "4e", 0.3546, 0.0274, 0.1544], ["N", "4e", 0.0639, 0.2267, 0.8006], ["N", "4e", 0.0326, 0.7294, 0.7902], ["N", "4e", 0.1307, 0.643, 0.0777], ["N", "4e", 0.228, 0.6333, 0.1675], ["N", "4e", 0.2816, 0.7549, 0.8599], ["N", "4e", 0.3176, 0.1767, 0.0799], ["N", "4e", 0.4368, 0.0474, 0.5], ["N", "4e", 0.4901, 0.5306, 0.3108]], "relaxed_in": "r²SCAN+rVV10", "starting_structure": "a measured one from the Crystallography Open Database"}, "ground_state": {"method": "r²SCAN+rVV10", "program": "dft", "energy_above_hull_meV_per_atom": 601, "magnetic_order": "none"}, "notes_on_the_results": {"notes": ["By Löwdin's projections, N1's p orbital along the axis of Vzz holds 1.60 electrons, and the two across it 1.04 each on average; N3's p orbital along the axis of Vzz holds 1.57 electrons, and the two across it 1.06 each on average; N7's p orbital along the axis of Vzz holds 1.55 electrons, and the two across it 1.05 each on average. These counts move charge from anions to cations, so they compare only between sites with like neighbours, and to about 0.03 electron. In our tests such counts followed large changes of a gradient, but not always those of about 10%.", "Where the asymmetry is near 1, Vzz's sign and axis say little.", "The remaining notes are on the crystal's structure and ground state.", "The crystal's relaxation moved far from the starting structure.", "Its volume ends 8% smaller than in the measured structure from which it began. The calculation leaves out thermal and zero-point expansion.", "In our tests on crystals of molecules, so narrow a gap in r²SCAN+rVV10 was typically 25 to 40% narrower than HSE06's, which may itself be too narrow."]}, "run_times": {"this_property": ["r²SCAN+rVV10 single point with electric field gradients (60 atoms, 72 k-points): 37 s on 16 vCPUs (Intel Xeon).", "r²SCAN+rVV10 single point (60 atoms, 72 k-points): 78 s on 16 vCPUs (Intel Xeon).", "Together these used 31 vCPU-minutes."]}}